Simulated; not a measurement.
{"formula": "SrMgVF6", "space_group": "P-31c", "property": "lattice thermal conductivity", "of": {"temperature_K": 300}, "method": {"name": "the phonons' Boltzmann equation with three-phonon, four-phonon and isotope scattering but none by spins, and wave-like tunnelling between branches, on forces from r²SCAN+U", "program": "The DFT code, phono3py 4.13 and FourPhonon 1.3, with our own scripts for the force constants", "known_error": "In our test of r²SCAN near 300 K on 44 crystals that are bonded in three dimensions, it lay typically 13% above single crystals' measured values and 50% above polycrystals', and one in ten was off by a factor of 2. None of those was a metal or a magnet, or held hydrogen."}, "notes": ["The crystal is taken as perfectly ordered, and any mixing of its elements on one kind of site, as in a solid solution, would usually lower the conductivity, and greatly if their masses differ widely.", "The conductivity is a mean over directions, for the perfect lattice as it is at 0 K, whether or not that survives to this temperature.", "The force constants were fitted to the forces in 78 randomly displaced supercells, with Born charges found by perturbation theory with PBEsol+U, on the crystal as relaxed in that, with a U of 2.4 eV on V.", "The forces are those of the ferromagnetic state that was calculated, at 0 K. Heat that the spins carry is left out, and so is their scattering of phonons. That scattering would lower the lattice's part, above all where the spins are disordered. In our test at 300 K, MnF₂, MnO and MnTe, and NiO and Fe₂O₃ with a U, came out at 0.7 to 1.4 times their measured conductivities, but Cr₂O₃ at 3.4 times.", "The strongest bonds set the cubic forces' share, which says little of a loosely held atom.", "The carriers' medians are weighted by the heat that each mode carries, and that of the free path needn't be the product of the other two. These medians follow whichever modes still carry the heat, so more scattering can raise them.", "Branches are counted from the lowest at each wavevector.", "The phonons' mesh has 405 wavevectors, and a listed mode's share of the heat is that of all its equivalent wavevectors together. The modes nearest Γ also stand for the longer waves that the mesh misses, so their shares, and those of the lowest frequencies, depend on the mesh.", "Tunnelling between branches is in the conductivity, and is left out of the shares of the heat and of the medians.", "The heat capacity and the diffusivity too are the vibrations' alone.", "Wavevectors q are in the reciprocal axes of the conventional cell.", "The remaining notes are on the crystal's structure and ground state.", "In our tests on five chlorides and bromides, the gap in r²SCAN with a U was up to 1.5 eV too narrow. We have tested no fluoride, whose gap may be several eV too narrow.", "r²SCAN+U can choose the wrong magnetic order, or give one to a crystal that really has none."], "caution": "Some of these results are doubtful; see the notes after them.", "structure": {"cell": {"a": 5.352, "c": 10.333}, "sites": [["Sr", "2b", 0, 0, 0], ["Mg", "2c", "1/3", "2/3", 0.25], ["V", "2d", "2/3", "1/3", 0.25], ["F", "12i", 0.0136, 0.3672, 0.144]], "relaxed_in": "r²SCAN+U (U = 1 eV on V)", "starting_structure": "a calculated one from the Alexandria database"}, "values": {"conductivity_W_per_m_K": 4.1, "conductivity_by_axis_W_per_m_K": {"a": 4.3, "b": 4.3, "c": 3.6}, "isotopically_pure_conductivity_W_per_m_K": 4.1, "conductivity_in_100_nm_grains_W_per_m_K": 3.1, "conductivity_by_axis_within_one_100_nm_grain_W_per_m_K": {"a": 3.2, "b": 3.2, "c": 2.8}, "frequency_below_which_heat_is_carried_in_100_nm_grains_cm-1": {"50%": 64, "90%": 166}, "percent_of_heat_by_the_lowest_three_branches_in_100_nm_grains": 57, "lattice_thermal_diffusivity_mm2_per_s": 1.7, "isochoric_heat_capacity_MJ_per_m3_K": 2.47, "heat_carriers": {"median_free_path_nm": 25, "median_speed_km_per_s": 2.7, "median_lifetime_ps": 8.5, "percent_of_heat_capacity_that_carries_half_the_heat": 0.91}, "frequency_below_which_heat_is_carried_cm-1": {"50%": 56, "90%": 136}, "percent_of_heat_by_frequency_cm-1": {"0 to 20": 2, "20 to 40": 25, "40 to 60": 30, "60 to 80": 17, "80 to 100": 8, "100 to 120": 4, "120 to 140": 4, "140 to 160": 1, "160 to 180": 2, "180 to 200": 1, "over 200": 4}, "percent_of_heat_by_branch": {"1": 22, "2": 23, "3": 22, "4": 8, "5": 5, "6": 3, "7 to 54": 17}, "modes_that_carry_the_most_heat": [{"branch": 3, "at": "q = (1/9, 0, 0)", "equivalent_wavevectors": 6, "frequency_cm-1": 45, "speed_km_per_s": 5.5, "lifetime_ps": 20, "percent_of_heat": 7.4}, {"branch": 1, "at": "q = (1/9, 0, 1/5)", "equivalent_wavevectors": 12, "frequency_cm-1": 25, "speed_km_per_s": 2.7, "lifetime_ps": 44, "percent_of_heat": 6.3}, {"branch": 2, "at": "q = (1/9, 0, 1/5)", "equivalent_wavevectors": 12, "frequency_cm-1": 30, "speed_km_per_s": 3.4, "lifetime_ps": 21, "percent_of_heat": 4.9}, {"branch": 3, "at": "q = (1/9, 0, 1/5)", "equivalent_wavevectors": 12, "frequency_cm-1": 57, "speed_km_per_s": 5.1, "lifetime_ps": 9.3, "percent_of_heat": 4.8}, {"branch": 2, "at": "q = (1/9, 0, 0)", "equivalent_wavevectors": 6, "frequency_cm-1": 28, "speed_km_per_s": 3.4, "lifetime_ps": 26, "percent_of_heat": 3.8}, {"branch": 1, "at": "q = (1/9, 0, 0)", "equivalent_wavevectors": 6, "frequency_cm-1": 19, "speed_km_per_s": 2.2, "lifetime_ps": 39, "percent_of_heat": 2.4}, {"branch": 3, "at": "q = (0, 0, 1/5)", "equivalent_wavevectors": 2, "frequency_cm-1": 31, "speed_km_per_s": 4.6, "lifetime_ps": 29, "percent_of_heat": 2.2}, {"branch": 2, "at": "q = (2/9, 0, 1/5)", "equivalent_wavevectors": 12, "frequency_cm-1": 52, "speed_km_per_s": 3.5, "lifetime_ps": 10, "percent_of_heat": 2.0}], "heat_capacity_weighted_anharmonic_linewidth_percent_of_frequency": 2.4, "cubic_forces_at_classical_thermal_displacements_percent_of_harmonic": 21, "four_phonon_percent_of_heat_carrying_phonons_scattering": 9, "tunnelling_percent_of_conductivity": 10}, "ground_state": {"method": "r²SCAN+U", "program": "dft", "energy_above_hull_meV_per_atom": 29, "magnetic_order": "ferromagnetic", "kind_of_order_is_decided_in_this_method": false}, "notes_on_the_results": {"notes": ["The conductivity would be 9% higher without four-phonon scattering, and unchanged in the relaxation-time approximation.", "Our own correction for the longest sound waves, which phono3py's mesh samples poorly, gives 13% of the conductivity.", "The grains' walls are taken to scatter every phonon. The conductivity in grains includes 0.40 W/(m K) of tunnelling, which was calculated again with the walls' scattering added to the modes' widths. The values by axis within one grain include tunnelling.", "Tunnelling isn't calculated again for the mean values without four-phonon scattering and with one isotope of each element, but is held at 0.40 W/(m K).", "By the fitted force constants, the lowest optical mode at Γ is 90 cm⁻¹, moving the atoms mostly perpendicular to c, with 61% of its kinetic energy on F, 28% on V and 11% on Mg; and the lowest mode of the waves that double the cell, at M, is 39 cm⁻¹, moving the atoms mostly perpendicular to c, with 47% of its kinetic energy on Sr, 35% on F and 13% on V. Under 40 cm⁻¹ the fit can be off by tens of cm⁻¹, and can hide a weak instability. A mode can be low because its atoms are heavy, so these shares needn't show which atom is held most loosely.", "A separate calculation of its harmonic spectrum, by frozen waves, found no imaginary mode at its own wavevectors.", "The remaining notes are on the crystal's structure and ground state.", "The magnetic order is undecided, since the lowest states are too close to rank with confidence.", "The gap depends on the order: in r²SCAN+U and on the same k-points, another state, with opposed spins and no net moment, has a gap that is 0.12 eV wider."]}, "run_times": {"this_property": ["Drawing of randomly displaced supercells: 1 s on 4 vCPUs (Intel Xeon).", "r²SCAN+U single point, 82 runs (spin-polarised): from 13 s (54 atoms, 6 k-points) to 45 s (90 atoms, 2×2×2 k-mesh) on 16 vCPUs, summing to 35 min.", "PBEsol+U single point, 2 runs (18 atoms, spin-polarised): 11 s (48 k-points) and 25 s (196 k-points) on 4 vCPUs (AMD EPYC).", "PBEsol+U relaxation (18 atoms, 48 k-points, spin-polarised, 5 steps): 20 s on 4 vCPUs (AMD EPYC).", "PBEsol+U single point with band energies (18 atoms, 196 k-points, bands at 36 k-points, spin-polarised): 12 s on 16 vCPUs (AMD EPYC).", "PBEsol+U single point with band energies (18 atoms, 196 k-points, bands at 3 k-points, spin-polarised): 29 s on 4 vCPUs (AMD EPYC).", "PBEsol+U DFPT permittivity and Born charges with their ground state (18 atoms, 75 k-points, further k-points of its own for the field's response, spin-polarised): 43 s on 16 vCPUs (Intel Xeon).", "phono3py and FourPhonon, phonon Boltzmann transport with three-phonon scattering and randomly sampled four-phonon processes, after a fit of force constants to given forces (18 atoms, 405 three-phonon q-points): 4.1 min on 16 vCPUs (AMD EPYC).", "Together these used 11 vCPU-hours."]}}